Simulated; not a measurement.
{"formula": "PbNpOsO6", "space_group": "P-31c", "property": "magnetic ground state among collinear orders", "method": {"name": "r²SCAN+U (U = 1 eV on Np)", "program": "dft", "known_error": "Our tests don't give its error for the magnetic order of a compound of Np or Pu, and it can choose the wrong order, or give one to a crystal that really has none."}, "notes": ["The moments are spins alone, and a site's is that within a sphere whose radius is about 0.4 of its atom's shortest bond. That holds only a third to three quarters of a 4d or 5d ion's spin.", "The values with spin–orbit coupling rest on a further run, with no atom moved and the spins started along c. All the others leave it out. A small change in an actinide's spin doesn't show that the coupling matters little.", "The moments on neptunium are the spins alone, without the orbital moment, which opposes the spin and is usually as large or larger. The real moments on neptunium, and their order, may be quite different, or they may vanish.", "With spin–orbit coupling a gap in r²SCAN+U is usually too narrow, so it needn't be nearer the real one than the gap without.", "The magnetic orders were compared without spin–orbit coupling, which is strong on Os, and can change which is lowest."], "caution": "Some of these results are doubtful; see the notes after them.", "structure": {"cell": {"a": 5.503, "c": 10.52}, "sites": [["Pb", "2b", 0, 0, 0], ["Np", "2c", "1/3", "2/3", 0.25], ["Os", "2d", "2/3", "1/3", 0.25], ["O", "12i", 0.0263, 0.3801, 0.6468]], "relaxed_in": "r²SCAN+U (U = 1 eV on Np)", "starting_structure": "a calculated one from the Alexandria database"}, "values": {"magnetic_order": "antiferromagnetic", "kind_of_order_is_decided_in_this_method": true, "net_moment_μB_per_formula_unit": 0.0, "site_moments_μB": {"Np": [1.92, -1.92], "Os": [1.22, -1.22], "O": [0.15, -0.15, 0.09, -0.09, 0.0]}, "with_spin_orbit": {"sizes_of_spin_moments_μB": {"Np": 1.76, "Os": 1.17, "O": {"from": 0.0, "to": 0.14}}}, "without_it_on_the_same_k_points": {"sizes_of_spin_moments_μB": {"Np": 1.92, "Os": 1.22, "O": {"from": 0.0, "to": 0.15}}}, "list_of_orders_from_another_structure_or_filling": [{"order": "spins opposed in 1/3 of the Np–Os pairs at 3.18 Å and half at 5.26 Å", "energy_meV_per_magnetic_atom": -24}, {"order": "the ground state's order (spins opposed in 1/3 of the Np–Os pairs at 3.18 Å and none at 5.26 Å)", "energy_meV_per_magnetic_atom": -19.7}, {"order": "parallel spins", "energy_meV_per_magnetic_atom": 0}, {"order": "spins opposed in 2/3 of the Np–Os pairs at 3.18 Å and all at 5.26 Å", "energy_meV_per_magnetic_atom": 13.7}, {"order": "spins opposed in all of the Np–Os pairs at 3.18 Å and none at 5.26 Å", "energy_meV_per_magnetic_atom": 48}, {"order": "Np opposed to Os (spins opposed in all of the Np–Os pairs at 3.18 Å and all at 5.26 Å)", "energy_meV_per_magnetic_atom": 217}]}, "ground_state": {"method": "r²SCAN+U", "program": "dft", "energy_above_hull_meV_per_atom": 104}, "notes_on_the_results": {"notes": ["By their coarse meshes of k-points, the list's energies can be several meV off.", "The runs in the list of orders had another structure, spin state or filling of the orbitals than the ground state, so their energies don't measure the coupling of its spins.", "Spins are opposed in 1/3 of the Np–Os pairs at 3.18 Å. The spins form (100) layers 1.6 to 3.2 Å apart, two up and two down.", "This is the lowest state found from 26 collinear starts. The list's distances and energies, per Np or Os atom, are from rougher runs with fewer k-points, on one structure close to the final one. With the two compared states relaxed and with the full k-points, this state lies 9.4 meV per Np or Os atom below parallel spins. The order that is lowest in the list ends 0.7 meV per Np or Os atom above this one. The list leaves out further states, from +22 up. In the list, the state at +217 is a metal.", "Parallel spins gain 121 meV per Np or Os atom when they are relaxed from the opposed order's symmetrised structure and larger moments. That shifts atoms by up to 0.08 Å, and the gain includes any tilts or other moves that come with it. The comparison of the orders is with that state.", "An order of the f orbitals strains the crystal by up to 0.7% and shifts atoms by up to 0.04 Å, which is averaged out in the structure that is given. Before that averaging, Np has 6 O (2 at 2.11, 2 at 2.17 and 2 at 2.20 Å); Os has 6 O (2 at 1.94, 2 at 1.96 and 2 at 1.99 Å).", "The electrons with a U may settle in several states, and this is the lowest that a search found in this cell. The orbitals with a U have less symmetry than the starting structure, and the atoms were free to follow.", "The ground state's band edges weren't searched for again with spin–orbit coupling, so its gap with that may be too wide.", "The crystal has moments on Os, which has no U, and in our tests on such compounds the gap in r²SCAN+U was typically a third of HSE06's."]}}